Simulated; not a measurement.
{"formula": "RbTlMo2O8", "space_group": "P-3m1", "property": "effective masses", "method": {"name": "r²SCAN without spin–orbit coupling or phonons, as the bare bands' conductivity masses, averaged over each edge's carriers at 300 K", "program": "The DFT code and BoltzTraP2 26.3.1"}, "notes": ["A carrier's mass is the harmonic mean over directions.", "The distance to the next band is the least at one k-point, among the states within 0.1 eV of the edge.", "Values are capped at 50 mₑ. A heavier mass is only rough, and the interpolation's noise can make it far too light.", "The remaining notes are on the crystal's structure and ground state.", "In a wide-gap oxide of Ti, V, Nb, Ta, Mo or W, the gap in r²SCAN is typically 0 to 15% below the measured edge of absorption, by our tests."], "caution": "Some of these results are doubtful; see the notes after them.", "values": {"electron_mass_mₑ": 8.4, "electron_masses_by_direction_mₑ": {"in the ab plane": 5.7, "along c": "over 50"}, "electron_density_of_states_mass_mₑ": 17, "effective_density_of_conduction_states_at_300_K_per_cm3": 1.7e+21, "conduction_bottom_at": "M", "distance_to_the_next_conduction_band_eV": 1.14, "hole_mass_mₑ": 4.6, "hole_masses_by_direction_mₑ": {"in the ab plane": 4.0, "along c": 6.1}, "hole_density_of_states_mass_mₑ": 14, "effective_density_of_valence_states_at_300_K_per_cm3": 1.3e+21, "valence_top_at": "M", "distance_to_the_next_valence_band_eV": 0.0}, "structure": {"cell": {"a": 5.929, "c": 7.673}, "sites": [["Rb", "1a", 0, 0, 0], ["Tl", "1b", 0, 0, 0.5], ["Mo", "2d", "1/3", "2/3", 0.2482], ["O", "2d", "1/3", "2/3", 0.0243], ["O", "6i", 0.1686, 0.8314, 0.3201]], "relaxed_in": "r²SCAN", "starting_structure": "a calculated one from the Alexandria database"}, "ground_state": {"method": "r²SCAN", "program": "dft", "energy_above_hull_meV_per_atom": 17, "magnetic_order": "none"}, "notes_on_the_results": {"notes": ["Electrons, whose edge lies at M: 5.71 mₑ in the ab plane and 210 along c, with a harmonic mean of 8.44. Their density-of-states mass, with all bands and valleys, is 16.5 mₑ. At the edge's own wavevector, the next band lies 1.34 eV higher. Among the states within 0.1 eV of the edge, that vertical distance falls to about 1.14 eV.", "The remaining notes are on the crystal's structure and ground state.", "The crystal lies 17 meV per atom above another structure of this formula, one built by analogy with a form of RbYMo₂O₈, in space group Pbcn."], "on_the_method": {"known_error": "We have no test on bands as narrow as its electrons' and holes', whose masses depend strongly on the functional, and whose real carriers often hop as small polarons."}}, "run_times": {"this_property": ["r²SCAN single point with band energies, 2 runs (12 atoms, 48 k-points): 7 s (bands at 1 k-point) and 12 s (bands at 38 k-points) on 4 vCPUs (Intel Xeon).", "r²SCAN single point with band energies, 4 runs (12 atoms, 48 k-points): from 9 s (bands at 229 k-points) to 12 s (bands at 260 k-points) on 16 vCPUs (Intel Xeon), summing to 43 s.", "BoltzTraP2, band interpolation and Boltzmann transport (12 atoms, 9 bands, 491 irreducible k-points): 5 s on 4 vCPUs (AMD EPYC).", "Together these used 13 vCPU-minutes."]}}